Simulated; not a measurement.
{"formula": "K3Nd3PaS8", "space_group": "R-3m", "property": "relaxed structure and formation energy", "method": {"name": "r²SCAN+rVV10", "program": "our DFT code", "known_error": "On compounds of Pa to Cm in our tests, with or without rVV10, it missed over 50 measured formation enthalpies by 0.07 to 0.08 eV per atom and 147 volumes by 2.2% on average. Its competing phases and elements may have used any of our builds. Put on one zero, their energies agreed within 0.13 meV per atom in nine of ten, but about one magnetic run in fifty ended in another state."}, "notes": ["A learned potential took the relaxation's first steps, and DFT finished it. No distortion of lower symmetry was looked for, except any that an order of spins or orbitals brings, so the crystal may be unstable against one.", "The values with spin–orbit coupling rest on a further run, with no atom moved and the spins started along c. All the others leave it out. With Pa to Cm we haven't tested the coupling's effect on the formation energy against measurement, and it can differ much between functionals and between programs.", "The hull is built from a list of measured and predicted phases of these elements, in the same method. Most of those were relaxed by a learned potential and then loosely by DFT, which in a few left the potential's cell as it was.", "A label such as S1 counts that element's sites, in the structure's order.", "The formation energy is relative to bcc K, double hcp Nd, tetragonal Pa and orthorhombic S₈.", "Our list of phases has no other structure of this formula, so none was compared.", "Few compounds of Pa have been made, so a missing competing phase is likelier than usual.", "Nd is calculated as trivalent, with its 4f electrons held in the core, so their moment and levels are left out. Its PAW file is pslibrary's, regenerated with an added f projector that was set by agreement with VASP.", "Holding 4f in the core leaves false steps in formation energy from one lanthanide to the next. The energy above the hull mostly cancels these steps. A frozen 4f shell overstates the lanthanides' contraction. In our r²SCAN tests against measured cells, insulators' volumes were typically 2% too large with Pr or Nd and 1 to 2% too small with Dy to Tm, against 0.5% too large with Y, La or Lu.", "A partly filled 5f shell has several states in r²SCAN, and a calculation can end in one that is up to 0.1 eV per atom above the lowest, with another gap and another ranking of the magnetic orders.", "The moments on protactinium are the spins alone, without the orbital moment, which opposes the spin and is usually as large or larger. The real moments on protactinium, and their order, may be quite different, or they may vanish.", "Protactinium has no stable isotope, so this crystal is radioactive.", "In our tests on compounds of Th, Pa and U, spin–orbit coupling's change in the formation energy was up to 0.08 eV per atom more positive in VASP than in our DFT code.", "Its values with spin–orbit coupling are our DFT code's without it, plus the changes that VASP finds in r²SCAN, since our DFT code can't add it with our PAW files that hold 4f electrons in the core.", "r²SCAN+rVV10 can choose the wrong magnetic order, or give one to a crystal that really has none."], "caution": "Some of these results are doubtful; see the notes after them.", "structure": {"cell": {"a": 8.29, "c": 22.039}, "sites": [["K", "9d", 0.5, 0, 0.5], ["Nd", "9e", 0.5, 0, 0], ["Pa", "3a", 0, 0, 0], ["S", "6c", 0, 0, 0.2635], ["S", "18h", 0.1609, 0.8391, 0.0675]], "relaxed_in": "r²SCAN+rVV10", "before_relaxation": {"source": "a calculated one from the Alexandria database", "space_group": "R-3m", "cell": {"a": 8.326, "c": 22.456}, "sites": [["K", "9d", 0.5, 0, 0.5], ["Nd", "9e", 0.5, 0, 0], ["Pa", "3a", 0, 0, 0], ["S", "6c", 0, 0, 0.2643], ["S", "18h", 0.1598, 0.8402, 0.0659]]}}, "values": {"formation_energy_eV_per_atom": -2.087, "energy_above_hull_meV_per_atom": 26, "band_gap_eV": 0.38, "gap_is_direct": true, "least_direct_gap_eV": 0.38, "density_g_per_cm3": 3.94, "volume_Å3_per_atom": 29.15, "magnetic_order_without_4f_moments": "ferromagnetic", "kind_of_order_is_decided_in_this_method": false, "net_moment_without_4f_moments_μB_per_formula_unit": 1.0, "formation_energy_with_spin_orbit_eV_per_atom": -2.075, "band_gap_with_spin_orbit_eV": 0.31, "dimensions_of_bonding": 3, "is_polar": false, "nearest_neighbours_Å": {"Pa–S": 2.75, "Nd–S": 2.85, "K–S": 3.21}, "neighbours": {"K": "6 S at 3.21 Å [KS₆ octahedron, angles 77 to 103°]", "Nd": "6 S at 2.85 Å [NdS₆ octahedron, angles 83 to 97°]", "Pa": "6 S at 2.75 Å [PaS₆ octahedron, angles 87 to 93°]", "S1": "3 Nd at 2.85 Å and 3 K at 3.21 Å", "S2": "1 Pa at 2.75 Å, 2 Nd at 2.85 Å and 2 K at 3.21 Å"}, "lowest_mixture_of_other_formulas": [{"formula": "KNdS2", "space_group": "R-3m", "share_of_atoms": 0.533, "formation_energy_eV_per_atom": -2.15, "structure_is_from": "the Materials Project"}, {"formula": "Nd2PaS5", "space_group": "Pnma", "share_of_atoms": 0.267, "formation_energy_eV_per_atom": -2.269, "structure_is_by_analogy": true}, {"formula": "K2PaS3", "space_group": "C2/m", "share_of_atoms": 0.2, "formation_energy_eV_per_atom": -1.804, "structure_is_from": "Alexandria"}], "energy_above_that_mixture_meV_per_atom": 26}, "notes_on_the_results": {"notes": ["Another state ties with parallel spins, which are shown by convention.", "Through its 6 S, Nd shares edges with 4 Nd and 2 Pa. Through its 6 S, Pa shares edges with 6 Nd. That count leaves out K.", "The magnetic order is undecided, since the lowest states are too close to rank with confidence. The spins lie 8.3 Å or more apart and hardly couple, so they would be paramagnetic at all but the lowest temperatures.", "The gap depends on the order: in r²SCAN+rVV10 and on the same k-points, another state, with opposed spins and no net moment, has a gap that is 0.06 eV wider.", "The band gap is direct, at Γ. Both edges of the gap belong to the majority spin. r²SCAN puts the filled 5f levels of protactinium too high and the empty ones too low, so the real gap may be much wider than r²SCAN's.", "In VASP's r²SCAN, the gap with spin–orbit coupling is 0.39 eV, against 0.46 eV without it. Spin–orbit coupling changes the gap by at most a third, and on average narrows the direct gaps by under a third of the least one, so the bands are taken not to be inverted by it. Its band edges weren't searched for again with spin–orbit coupling, so its gap with that may be too wide."]}, "run_times": {"relaxation_and_ground_state": ["The learned potential PET-OMat, first guess at the structure, which DFT may not use (15 atoms): 11 s on 4 vCPUs (AMD EPYC).", "Our DFT code, r²SCAN+rVV10 single point, 3 runs (15 atoms): from 10 s (50 k-points, light settings) to 24 s (25 k-points, spin-polarised) on 4 vCPUs (Intel Xeon), summing to 50 s.", "Our DFT code, r²SCAN+rVV10 single point, 7 runs (spin-polarised): from 12 s (30 atoms, 25 k-points, light settings) to 83 s (30 atoms, 32 k-points, light settings) on 16 vCPUs, summing to 3.9 min.", "Our DFT code, r²SCAN+rVV10 relaxation (15 atoms, 50 k-points, spin-polarised, 4 steps): 26 s on 16 vCPUs (Intel Xeon).", "Our DFT code, r²SCAN+rVV10 single point with band energies, 2 runs (15 atoms, 128 k-points, spin-polarised): 27 s (bands at 3 k-points) and 33 s (bands at 50 k-points) on 16 vCPUs."]}}